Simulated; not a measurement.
{"formula": "Ba3SrTa2O9", "space_group": "P6_3/m", "property": "Seebeck coefficient against doping and temperature", "of": {"carriers": "electrons"}, "method": {"name": "Boltzmann equation at a constant relaxation time, on r²SCAN's bands with spin–orbit coupling", "program": "The DFT code and BoltzTraP2 26.3.1", "known_error": "In our only tests with gaps over 1 eV in r²SCAN, on three oxides and TiCoSb, whose gaps reach 2.2 eV, it fell short of all 14 measured coefficients, typically by a third. Our checks add no k-points between the lines that a note describes, so a value can occasionally be off by several times what they show, above all where many bands cross near an edge, as in a supercell."}, "notes": ["Each mass is that of one parabolic band with as many electrons and the same conductivity or Seebeck coefficient.", "The values without an axis are for grains of all orientations side by side.", "While one sign of carrier conducts, the coefficient depends on how the relaxation time changes with energy, and not on its length. The second set of values has scattering in proportion to the density of states, which in doped crystals missed measurements by more, nearly always falling short, and sometimes had the wrong sign.", "The highest power factor is sought among the dopings of 10¹⁷ to 10²¹ per cm³ that give the coefficient the carriers' own sign, and leave the Fermi level within 0.5 eV of the gap.", "Doping only moves the Fermi level in the static crystal's bands, which is crude at 10²¹ per cm³. Phonon drag and polarons are left out, and whether the crystal can be so doped or so heated isn't calculated.", "The remaining notes are on the crystal's structure and ground state.", "In a wide-gap oxide of Ti, V, Nb, Ta, Mo or W, the gap in r²SCAN is typically 0 to 15% below the measured edge of absorption, by our tests."], "structure": {"cell": {"a": 6.084, "c": 15.465}, "sites": [["Ba", "2a", 0, 0, 0.25], ["Ba", "4f", "1/3", "2/3", 0.1194], ["Sr", "2b", 0, 0, 0], ["Ta", "4f", "1/3", "2/3", 0.6544], ["O", "6h", 0.4758, 0.0452, 0.25], ["O", "12i", 0.1147, 0.3551, 0.5986]], "relaxed_in": "r²SCAN", "starting_structure": "a measured one from the Crystallography Open Database"}, "values": {"net_doping_per_cm3": [1e+18, 1e+19, 1e+20, 1e+21], "seebeck_coefficient_microvolt_per_K": {"300 K": [-552, -356, -176, -90], "600 K": [-681, -484, -292, -132], "900 K": [-740, -542, -346, -161]}, "seebeck_coefficient_with_scattering_by_density_of_states_microvolt_per_K": {"300 K": [-485, -288, null, 11], "600 K": [-588, -390, -197, -42], "900 K": [-658, -460, -264, -93]}, "seebeck_coefficient_by_axis_microvolt_per_K": {"a": {"300 K": [-554, -358, -180, -93], "600 K": [-689, -491, -300, -139], "900 K": [-750, -552, -356, -170]}, "c": {"300 K": [null, null, null, null], "600 K": [null, null, null, null], "900 K": [null, null, null, null]}}, "conductivity_over_relaxation_time_1e18_per_ohm_m_s": {"300 K": [0.016, 0.16, null, null], "600 K": [0.01, null, null, null], "900 K": [0.0073, 0.072, 0.71, 5.8]}, "conductivity_over_relaxation_time_by_axis_1e18_per_ohm_m_s": {"a": {"300 K": [0.014, 0.14, 1.3, 8.4], "600 K": [0.0094, 0.093, 0.89, 6.9], "900 K": [0.0069, 0.069, 0.67, 5.7]}, "c": {"300 K": [null, null, null, null], "600 K": [null, null, null, null], "900 K": [null, null, null, null]}}, "fermi_level_above_the_conduction_band_bottom_eV": {"300 K": [-0.1, -0.04, 0.03, 0.14], "600 K": [-0.28, -0.16, -0.04, 0.11], "900 K": [-0.49, -0.31, -0.13, 0.07]}, "conductivity_mass_in_electron_masses": {"300 K": [1.8, 1.8, null, null], "600 K": [2.8, null, null, null], "900 K": [3.9, 3.9, 4.0, 4.8]}, "seebeck_mass_in_electron_masses": {"300 K": [1.6, 1.6, 1.7, 3.2], "600 K": [2.1, 2.1, 2.2, 2.5], "900 K": [2.3, 2.3, 2.3, 2.2]}, "highest_power_factor_over_relaxation_time_1e10_W_per_m_K2_s": {"300 K": null, "600 K": null, "900 K": 15}, "doping_at_that_power_factor_per_cm3": {"300 K": null, "600 K": null, "900 K": 8e+20}, "seebeck_coefficient_at_that_power_factor_microvolt_per_K": {"300 K": null, "600 K": null, "900 K": -182}, "with_a_coefficient_of_at_least_100_microvolt_per_K": {"highest_power_factor_over_relaxation_time_1e10_W_per_m_K2_s": {"300 K": null}, "doping_at_that_power_factor_per_cm3": {"300 K": null}, "seebeck_coefficient_at_that_power_factor_microvolt_per_K": {"300 K": null}}, "gap_of_these_bands_eV": 4.62}, "ground_state": {"method": "r²SCAN", "program": "dft", "energy_above_hull_meV_per_atom": 0, "magnetic_order": "none"}, "notes_on_the_results": {"notes": ["The bands have a gap of 4.62 eV, against a gap of 4.67 eV without spin–orbit coupling.", "The sums count the calculated bands' states within 1.2 eV of the band edges, with BoltzTraP2's limit on the Fermi function's argument (fd._FD_XMAX) set to 60. For the second set, our script finds the mean squared velocity at each energy in bins of 0.005 meV, on up to eight randomly shifted k-meshes.", "BoltzTraP2 interpolated the bands from 63 k-points that symmetry leaves distinct, and misses further points near the edges by about 2 meV. The crystal's lattice planes lie up to 15.5 Å apart, so each k-point near a band edge was put on a line of 12 across the zone, at right angles to those planes. As a check, the sums were repeated with lines of half as many, and with a Fourier series that is smoother from one line to the next, each time with other random shifts. That changes the given tables of Seebeck coefficients and conductivities by 5% or less, with a coefficient's size taken as at least 86 μV/K and at most 500. Any that it changes by over 5%, or doesn't give, is null, as is an axis's coefficient wherever its conductivity is. So is any mass or power factor that rests on one, or itself changes by over 10%, or whose best doping isn't settled."]}, "run_times": {"this_property": ["r²SCAN+SOC single point with band energies, 2 runs (30 atoms, 32 k-points): 40 s (bands at 16 k-points) and 54 s (bands at 27 k-points) on 16 vCPUs (Intel Xeon).", "r²SCAN+SOC single point with band energies (30 atoms, 32 k-points, bands at 50 k-points): 66 s on 16 vCPUs (Intel Xeon).", "BoltzTraP2, band interpolation and Boltzmann transport, 3 runs (30 atoms, 32 bands): from 27 s to 32 s (both of those: 63 irreducible k-points) on 4 vCPUs (AMD EPYC), summing to 87 s.", "Together these used 48 vCPU-minutes."]}}